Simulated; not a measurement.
{"formula": "Cu3N", "space_group": "Pm-3m", "property": "the electronic and static permittivities, Born charges and optical vibrations at Γ", "method": {"name": "the dielectric response, starting from the crystal as relaxed in RPBE", "program": "our DFT code", "run_in": "RPBE", "as_run": ["Our DFT code calculated the response to a field and the vibrations at Γ by perturbation theory in RPBE, for the relaxed crystal. The k-mesh may be coarse for the vibrations. It wasn't refined further, since a small error in their forces would change the static permittivity by under 4%."], "by_quantity": ["birefringence: RPBE, of the electrons alone, at long wavelengths; in size", "refractive index: RPBE, of the electrons alone, at long wavelengths"], "in_general": "Perturbation theory gives the electronic permittivity and, except in most magnets, the Born charges. Where it can't take the ground state's functional, another stands in. Harmonic vibrations give the ions' part. Against measurements, r²SCAN's electronic permittivity was typically 5% off (HSE06's 2%), at worst 31% high or 66% low, and the top frequency 3%. Across 120 crystals, r²SCAN's static permittivity was typically 4% off below 20, and 21% above. Our DFT code gives the electrons' response and force constants. A repeat uses VASP. Our own scripts take slopes where runs give only forces or Berry phases, impose symmetry and sum rules, find the modes, and apply Gonze and Lee's formulas.", "caveats": ["In our tests r²SCAN's ε∞ was 7% above measurement in GaAs, but 29% in Cu₂O, whose band edge has d states."]}, "notes": ["Our DFT code calculated the response to a field and the vibrations at Γ by perturbation theory in RPBE, for the relaxed crystal. The k-mesh may be coarse for the vibrations. It wasn't refined further, since a small error in their forces would change the static permittivity by under 4%."], "caution": "Some of these results are doubtful; see the notes after them.", "structure": {"cell": {"a": 3.871}, "sites": [["Cu", "3c", 0, 0.5, 0.5], ["N", "1b", 0.5, 0.5, 0.5]], "relaxed_in": "RPBE", "starting_structure": "a measured one from the Crystallography Open Database"}, "values": {"electronic_permittivity": 12.23, "static_permittivity": 12.6, "refractive_index": 3.497, "birefringence": 0, "lowest_optical_vibration_at_Γ_in_cm⁻¹": 86, "highest_vibration_at_Γ_without_the_longitudinal_shift_in_cm⁻¹": 596, "highest_vibration_at_Γ_with_the_longitudinal_shift_in_cm⁻¹": 606}, "notes_on_the_results": {"notes": ["Electronic permittivity ε∞, with the ions held: 12.23. Well below the gap and above the vibrations, the mean gives a refractive index of 3.497. In RPBE, whose gaps are usually too narrow, the least direct gap is only 0.85 eV, so the index and the figures that follow from it may be too large. In our tests r²SCAN's ε∞ was 7% above measurement in GaAs, but 29% in Cu₂O, whose band edge has d states.", "Born charges in e, as means over directions: Cu +0.47 (principal values −0.04, −0.04 and +1.47), N −1.40.", "Static permittivity, with the ions free and the cell held: 12.6. Of the 0.42 that the ions add to the mean, 0.42 comes from the vibration at 596 cm⁻¹ (kinetic energy 82% N and 18% Cu). The polar vibrations' mean frequency, weighted by what each adds and taken over inverse squares, is 596 cm⁻¹. That leaves out those under 596 cm⁻¹, which together add under 0.01.", "Optical vibrations at Γ, without the longitudinal shift, in cm⁻¹: 86 (×3), 141* (×3), 596* (×3). Those marked * are infrared-active. The lowest one's kinetic energy is 100% Cu, and the highest one's 82% N and 18% Cu. With the field that a long polar wave brings, the highest frequency in any direction is 606 cm⁻¹."], "on_the_method": {"caveats": ["In RPBE, whose gaps are usually too narrow, the least direct gap is only 0.85 eV, so the index and the figures that follow from it may be too large."]}}, "run_times": {"this_calculation": ["Our DFT code, RPBE DFPT Γ-point phonons, permittivity and Born charges with their ground state (4 atoms, 500 k-points, 1,372-point k-mesh for the density and further k-points of its own for the field's response): 24 s on 4 vCPUs (AMD EPYC)."]}}